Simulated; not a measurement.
{"formula": "MgNiMnO(PO4)2", "space_group": "Pnma", "property": "Bader charges", "method": {"name": "r²SCAN+U (U = 2.4 eV on Ni and 1.7 eV on Mn), with Bader's analysis of the density", "program": "our DFT code", "known_error": "In our tests on over 100 crystals, our DFT code's and VASP's mean charges of an element differed by 0.01 e in the median, and by about 0.3 e at most, in perchlorates, where our DFT code's match a calculation with all the electrons."}, "notes": ["Sites are numbered by element in the order of the structure's list, and are given only where an element's atoms differ by 0.05 e or more.", "A Bader charge is not an oxidation state: in a salt it's usually smaller, and in an alloy it also counts how the atoms share the space.", "Our own script averages the atoms' charges, and gives any maximum of the density on a bond between two like atoms of a non-metal or metalloid to those atoms.", "The remaining notes are on the crystal's structure and ground state.", "In our tests on oxides, the gap in r²SCAN with a U missed measured ones by 0.5 eV on average, and was about as often too wide as too narrow.", "r²SCAN+U can choose the wrong magnetic order, or give one to a crystal that really has none."], "caution": "The crystal's structure or ground state is in some doubt; see the notes after the results.", "structure": {"cell": {"a": 14.07, "b": 6.163, "c": 6.998}, "sites": [["Mg", "4c", 0.2172, 0.25, 0.1085], ["Ni", "4a", 0, 0, 0], ["Mn", "4c", 0.1205, 0.25, 0.6494], ["P", "4c", 0.3032, 0.25, 0.6022], ["P", "4c", 0.4318, 0.25, 0.1317], ["O", "4c", 0.0015, 0.25, 0.5312], ["O", "4c", 0.0615, 0.25, 0.865], ["O", "4c", 0.2284, 0.25, 0.4383], ["O", "4c", 0.2374, 0.25, 0.785], ["O", "4c", 0.4836, 0.25, 0.3213], ["O", "8d", 0.1392, 0.5584, 0.6203], ["O", "8d", 0.1395, 0.5399, 0.1051]], "relaxed_in": "r²SCAN+U (U = 2.4 eV on Ni and 1.7 eV on Mn)", "starting_structure": "a calculated one from the Materials Project"}, "values": {"mean_charges_e": {"Mg": 1.8, "Ni": 1.42, "Mn": 2.05, "P": 3.88, "O": -1.45}, "charges_of_unlike_sites_e": {"O1": -1.47, "O2": -1.03, "O3": -1.52, "O4": -1.43, "O5": -1.51, "O6": -1.47, "O7": -1.56}, "mean_basin_volumes_Å3": {"Mg": 5.5, "Ni": 8.7, "Mn": 6.9, "P": 2.7, "O": 13.9}}, "ground_state": {"method": "r²SCAN+U", "program": "our DFT code", "energy_above_hull_meV_per_atom": 55, "magnetic_order": "ferrimagnetic", "kind_of_order_is_decided_in_this_method": false}, "notes_on_the_results": {"notes": ["The remaining notes are on the crystal's structure and ground state.", "The magnetic order is undecided, since the lowest states are too close to rank with confidence.", "The gap depends on the order: in r²SCAN+U and on the same k-points, another state, with opposed spins and no net moment, has a gap that is 0.19 eV wider."]}, "run_times": {"this_property": ["Our DFT code, r²SCAN+U single point with Bader charges (56 atoms, 64 k-points, spin-polarised): 3.4 min on 16 vCPUs (Intel Xeon)."]}}